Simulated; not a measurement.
{"formula": "HfCoRhAl", "space_group": "F-43m", "property": "magnetocrystalline anisotropy and orbital moments", "method": {"name": "r²SCAN with spin–orbit coupling, in the projected form, by second variation, summed by tetrahedra", "program": "dft", "known_error": "On 20 ferromagnetic metals in our tests, given their measured structures and orders, it had the measured easy direction for 16 and the anisotropy constant within a factor of two for 10, but another order can reverse its sign. r²SCAN has no unique form for spins that can tilt. On 60 random magnets with small cells, in the DFT code but with smearing, older PAW data and coarser k-meshes, the spin–orbit part in its multicollinear form, which we trust less, differed from the projected form's by a median of 21%, and had the other sign for 6. In the projected form, second variation came within 10% of self-consistent runs for 56 of the 58 of those that had both."}, "notes": ["With so heavy an element, second variation can be a third off a self-consistent result.", "The anisotropy is for 0 K, and includes the dipolar energy. We haven't tested the orbital moments against measurements.", "The remaining notes are on the crystal's structure and ground state.", "r²SCAN puts the magnetic metals Cr, Fe and Co too low in energy beside many of their compounds, so one that has been made can seem unstable, most of all where that element is among its competing phases.", "r²SCAN can give a metal moments that are too large, or that the real one lacks, and can choose the wrong order."], "values": {"anisotropy_constant_MJ_per_m3": -1.36, "anisotropy_energy_meV_per_magnetic_atom": -0.5, "easy_plane_at_right_angles_to": "c", "direction_is_clear_of_the_k_point_error": true, "orbital_moments_μB": {"spins along c": {"Co": 0.054, "Rh": 0.016}, "spins along a": {"Co": 0.051, "Rh": 0.004}}}, "structure": {"cell": {"a": 6.166}, "sites": [["Hf", "4a", 0, 0, 0], ["Co", "4c", 0.25, 0.25, 0.25], ["Rh", "4d", 0.75, 0.75, 0.75], ["Al", "4b", 0.5, 0.5, 0.5]], "relaxed_in": "r²SCAN", "starting_structure": "a calculated one from the Open Quantum Materials Database"}, "ground_state": {"method": "r²SCAN", "program": "dft", "energy_above_hull_meV_per_atom": 1, "magnetic_order": "antiferromagnetic"}, "notes_on_the_results": {"notes": ["In the calculated order, spins are opposed in 2/3 of the Co–Co pairs at 4.36 Å and in none at 6.17 Å. The real crystal's pattern can be another.", "Spin–orbit coupling is added to the collinear state by second variation. In r²SCAN the spin moments within atomic spheres are Co ±1.39, Rh ±0.11 μB.", "The spins lie in the plane at right angles to c. Along c they cost 0.50 meV per magnetic atom more, so K = −1.36 MJ/m³, to within about 0.08 from the k-points and how they are summed. The order has less symmetry than the crystal, and this is for the domain whose spins are reversed by the shortest step along [011] and kept by that along [110].", "In meV per magnetic atom, the energy along a less that along c is made of −0.48 from spin–orbit coupling in second variation with smearing, −0.01 from removing the smearing and −0.01 from the dipolar fields between the atoms (without a sample's shape). Half the change in each element's spin–orbit energy is Hf −0.10, Co −0.07, Rh −0.26, Al +0.01. That splits what two elements cause together equally between them, and would add up to the first part if second order were exact.", "Orbital moments are means over a site's atoms, projected on orthogonalised (Löwdin) atomic orbitals, in second variation, and positive where parallel to the atom's spin.", "The dipolar part is summed over the spin density of the run without spin–orbit coupling. It leaves out each atom's field on itself, taking an atom to be all the points that lie nearest to it.", "In its projected form, r²SCAN sees the spin density only along the direction that is being tested, so a tilt of the spins away from that direction has no exchange field.", "The finest k-mesh has 11,664 points. The directions' energies are summed on it by tetrahedra, which have no smearing but converge more slowly with the k-mesh. The density, the spin and orbital moments and the elements' shares have a Gaussian smearing of 0.1 eV. The PAW data and the cutoff, of 561 eV, are the defaults of the DFT code."]}, "run_times": {"this_property": ["r²SCAN single point (8 atoms, 432 k-points, spin-polarised): 43 s on 4 vCPUs (Intel Xeon).", "NumPy and SciPy, dipolar sum over the spin density: 6 s on 4 vCPUs (Intel Xeon).", "r²SCAN single point with force-theorem magnetic anisotropy, continued from the converged state, 2 runs (8 atoms, 432 k-points, spin-polarised): 5.8 min (3,456-point k-mesh for the non-self-consistent bands) and 12 min (11,664-point k-mesh for the non-self-consistent bands) on 4 vCPUs (Intel Xeon).", "Together these used 75 vCPU-minutes."]}}